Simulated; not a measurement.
{"formula": "Zr4Zn3", "space_group": "P6/mmm", "property": "plasma frequency and Fermi velocity", "method": {"name": "r²SCAN", "program": "The DFT code and BoltzTraP2 26.3.1", "known_error": "In our tests on 28 metals, its plasma frequencies missed the measured ones by 13% in the median and were mostly too high, most of all in the magnets Fe and FeSn, at 1.7 and 2.6 times the measured."}, "notes": ["BoltzTraP2 interpolated the bands from 14775 irreducible k-points. The sums over the Fermi surface are at 300 K, without spin–orbit coupling. The plasma frequency is Drude's, unscreened. All electrons are taken to have one mean free path λ, which isn't calculated. Correlations that make electrons heavier are left out.", "These are the figures of the magnetic order that is given, and can change much with that order."], "caution": "The crystal's structure or ground state is in some doubt; see the notes after the results.", "values": {"plasma_frequency_eV": 3.58, "rms_fermi_velocity_1e5_m_per_s": 3.22, "resistivity_times_mean_free_path_1e-16_ohm_m2": 13.2, "lowest_plasma_frequency_eV": 3.09, "highest_plasma_frequency_eV": 3.8, "resistivity_times_mean_free_path_along_best_axis_1e-16_ohm_m2": 12.1, "resistivity_times_mean_free_path_along_worst_axis_1e-16_ohm_m2": 16.3}, "structure": {"cell": {"a": 5.297, "c": 5.427}, "sites": [["Zr", "2c", "1/3", "2/3", 0], ["Zr", "2e", 0, 0, 0.2447], ["Zn", "3g", 0.5, 0, 0.5]], "relaxed_in": "r²SCAN", "starting_structure": "a calculated one, made by putting other elements into a structure from the Materials Project or the Crystallography Open Database and relaxing it with the learned potential PET-OMat"}, "ground_state": {"method": "r²SCAN", "program": "dft", "energy_above_hull_meV_per_atom": 19, "magnetic_order": "antiferromagnetic"}, "notes_on_the_results": {"notes": ["The plasma frequency is 3.80 eV in the ab plane and 3.09 along c, with a root mean square of 3.58. On their own k-mesh, these sums have 0.89 states per eV and atom at the Fermi level.", "The resistivity times λ is 12.1 × 10⁻¹⁶ Ω m² in the ab plane and 16.3 along c, with a harmonic mean of 13.2.", "The remaining notes are on the crystal's structure and ground state.", "DFT often gives a metal weak moments that the real one lacks, so this one's may not be real."]}, "run_times": {"this_property": ["r²SCAN single point with band energies, 43 runs (14 atoms, 500 k-points, spin-polarised): from 37 s (bands at 54 k-points) to 3.4 min (bands at 764 k-points) on 16 vCPUs (AMD EPYC), summing to 66 min.", "BoltzTraP2, band interpolation and Boltzmann transport, 5 runs (14 atoms, 22 bands): from 4 s (54 irreducible k-points) to 60 s (2,547 irreducible k-points) on 4 vCPUs (AMD EPYC), summing to 84 s.", "BoltzTraP2, band interpolation and Boltzmann transport, 2 runs (14 atoms, 22 bands): 3.4 min (6,879 irreducible k-points) and 14 min (14,775 irreducible k-points) on 32 vCPUs (AMD EPYC).", "Together these used 27 vCPU-hours."]}}